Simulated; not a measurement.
{"subject": "Segregation of V to the coincidence interface of Cu(111) with N-terminated TiN(111)", "series": ["Guests at the coincidence interface of Cu(111) with N-terminated TiN(111), in which the guest changes", "V at the interfaces of Cu (fcc), in which the other material or the faces that meet changes"], "method": "Plane-wave PAW r²SCAN, at a cutoff of 510 eV, with no spin–orbit coupling, zero-point energy or entropy. The periodic cell has 147 sites and one guest for every 0.66 nm² of the interface, 8.8 Å from its images. Its size is fixed, and its second interface, whose atoms are held, is 14.0 Å away across the Cu. The learned potential PET-MAD proposed forms at the interface from 19 starts. r²SCAN relaxed 3 of those forms, mostly the likeliest to be lowest. The perfect crystal, in a cell of 108 sites, was searched likewise. The starts had the guest both on sites and in holes, and an atom that it replaces goes to the perfect crystal. A guest beside a vacancy wasn't tried, and a large one may lie lower there. Nor was it tried on the sites of the TiN or inside that, where it may lie lower. Relaxations ran to 0.015 eV/Å, looser than the program's default, on 6 k-points with a Gaussian smearing of 0.25 eV. Each energy is a single point on 36 k-points, at a smearing of 0.15 eV, with a search for lower electronic states, extrapolated to no smearing. In those the program solves a few k-points and interpolates to the rest, which isn't its default, and the search's trials take a coarser mesh. The other cells' meshes are about as dense. The other methods are such single points on r²SCAN's lowest structures, scaled to their own volume of Cu: PBEsol (480 eV, lengths × 0.9964) and RPBE (480 eV, lengths × 1.0269). Neighbours are an element's atoms up to 1.25 times as far as its nearest. A segregation energy is a form's energy less that of the guest's lowest form in the perfect crystal, so a negative one means that the interface binds it. Whether the guest would dissolve or precipitate isn't tested.", "known_errors": "In our tests on 6 cases at interfaces, twice the area moved the lowest segregation energy by 0.04 eV on average (8% of the mean size, and at most 0.11 eV), and the change in the work of separation by 0.07 eV on average (8% of the mean size, and at most 0.18 eV). Harder searches on other potentials found a form over 0.05 eV lower, in the bulk or at the interface, in none of 20 random cases, and on the faces in 4 of 20. None of those tests had a compound wire or SiO2. ", "lab_check": "Too few measurements could be compared to pass or fail our segregation energies at interfaces. Against the only one, a loosely measured enthalpy at Al's interface with Al₂O₃, r²SCAN bound the guest too weakly, by 57% of the measured size.", "clean_interface": {"method": "r²SCAN", "surface_cells_of_wire_and_partner": [4, 3], "angle_between_their_shortest_lattice_vectors_deg": 30.0, "wire_strain_percent": 0, "partner_principal_strains_percent": [-2.4, -2.4], "wire_thickness_A": 14.0, "partner_thickness_A": 8.9, "wire_atoms_in_a_full_layer": 12, "wire_atoms_added_at_the_interface": 0, "wires_outer_layers": [{"atoms": 12, "spacing_from_the_partners_first_layer_A": 1.69}], "pairs_across_the_interface": {"Cu-N": {"shortest_A": 1.9, "within_2.44_A": {"pairs_per_nm2": 31.6, "mean_A": 2.13}}, "Cu-Ti": {"shortest_A": 2.81, "within_3.5_A": {"pairs_per_nm2": 27.1, "mean_A": 3.06}}}, "work_of_separation_J_m2": 2.07, "work_of_parting_one_layer_within_the_wire_J_m2": 3.47, "found_by": "learned potentials' searches over translations and the number of the wire's atoms, with the lowest forms relaxed in r²SCAN. The orientation and termination were chosen, and the interface was kept sharp."}, "doubts": ["Some of these results are doubtful; see the notes after them."], "in_the_perfect_crystal": [{"form": "in place of Cu", "r²SCAN": {"site_without_the_guest": {"neighbours": "12 Cu at a mean 2.53 Å", "Voronoi_volume_A3": 11.4}, "guest_to_neighbours_A": {"Cu": [2.56, 2.56, 2.56, 2.56, 2.56, 2.56, 2.56, 2.56, 2.56, 2.56, 2.56, 2.56]}, "guest_Voronoi_volume_A3": 11.9, "largest_move_of_the_host_A": 0.03, "guest_Bader_charge_e": 1.01, "guest_Hirshfeld_moment_muB": 2.01}, "PBEsol": {"guest_Hirshfeld_moment_muB": 1.49}, "RPBE": {"guest_Hirshfeld_moment_muB": 1.96}}], "at_the_interface": [{"form": "in place of Cu, 0.2 Å from the plane", "such_places_per_nm2": 13.55, "r²SCAN": {"site_without_the_guest": {"neighbours": "2 N at a mean 2.17 Å, 9 Cu at a mean 2.53 Å and 3 Ti at a mean 3.28 Å", "Voronoi_volume_A3": 10.9}, "guest_off_that_site_A": 0.93, "guest_to_neighbours_A": {"N": [1.88, 1.89, 1.98], "Cu": [2.53, 2.65, 2.67, 2.68, 2.68, 2.86, 2.95, 3.06]}, "guest_Voronoi_volume_A3": 10.5, "largest_move_of_the_host_A": 0.61, "guest_Bader_charge_e": 1.49, "guest_Hirshfeld_moment_muB": 0.85, "segregation_energy_eV": -2.06}, "PBEsol": {"guest_Hirshfeld_moment_muB": 0.0}, "RPBE": {"guest_Hirshfeld_moment_muB": 0.52}}, {"form": "in place of Cu, 1.0 Å from the plane (the tightest site)", "such_places_per_nm2": 4.52, "r²SCAN": {"site_without_the_guest": {"neighbours": "1 N at a mean 1.90 Å and 9 Cu at a mean 2.50 Å", "Voronoi_volume_A3": 10.6}, "guest_to_neighbours_A": {"N": [1.79]}, "guest_Voronoi_volume_A3": 10.9, "largest_move_of_the_host_A": 0.05, "guest_Bader_charge_e": 1.17, "guest_Hirshfeld_moment_muB": 1.71, "segregation_energy_eV": -0.14}}, {"form": "in place of Cu, 2.9 Å from the plane (the roomiest site)", "such_places_per_nm2": 4.52, "r²SCAN": {"site_without_the_guest": {"neighbours": "12 Cu at a mean 2.53 Å", "Voronoi_volume_A3": 11.5}, "guest_to_neighbours_A": {"Cu": [2.55, 2.55, 2.55, 2.56, 2.56, 2.56, 2.57, 2.57, 2.57, 2.57, 2.57, 2.58]}, "guest_Voronoi_volume_A3": 11.9, "largest_move_of_the_host_A": 0.04, "guest_Bader_charge_e": 1.03, "guest_Hirshfeld_moment_muB": 2.03, "segregation_energy_eV": -0.04}}], "lowest_form": {"segregation_energy_eV": {"r²SCAN": -2.06, "PBEsol": -2.48, "RPBE": -2.31}, "agreement": "The methods agree on the sign. In r²SCAN, PBEsol and RPBE the interface binds the guest. They span 0.42 eV, or 17% of the largest."}, "cohesion": {"method": "The cell is parted between its two materials by 13 Å of vacuum, with a dipole correction, and relaxed. The change in the work of separation is the guest's energy on the faces less that in its lowest form at the interface (Rice and Wang's measure), so a positive one strengthens it and a negative one embrittles it. This is ideal brittle parting, with no plasticity, and it matters only as far as the guest gathers there. r²SCAN relaxed 4 of the potential's forms on the faces. The two materials stay joined at the cell's second interface.", "lab_check": "This sort missed its lab check, of the sign of a guest's effect on adhesion. With the guest in the lowest form that counted on either face, r²SCAN (in some cases r²SCAN+rVV10) had the right sign in 12 of 13 cases where it lowers a measured adhesion, and in 6 of 11 where it raises one (3 of 11 before we found values on oxides' faces unsound, and stopped counting them). With the guest kept on the wire's face those were 9 of 13 and 9 of 11. Most of the measurements are loose, and a bare face can be far more reactive than a real one.", "with_the_guest_on_the_face_of_the_wire": {"form": "in place of Cu, 1.9 Å beneath the outermost plane of the face of Cu", "r²SCAN": {"site_without_the_guest": {"neighbours": "12 Cu at a mean 2.52 Å", "Voronoi_volume_A3": 11.3}, "guest_to_neighbours_A": {"Cu": [2.52, 2.52, 2.52, 2.56, 2.56, 2.56, 2.56, 2.56, 2.56, 2.6, 2.61, 2.61]}, "guest_Voronoi_volume_A3": 11.9, "largest_move_of_the_host_A": 0.1, "guest_Bader_charge_e": 1.03, "guest_Hirshfeld_moment_muB": 2.01, "change_in_work_function_eV": -0.02, "segregation_energy_eV": 0.0}, "PBEsol": {"guest_Hirshfeld_moment_muB": 1.52}, "RPBE": {"guest_Hirshfeld_moment_muB": 1.97}, "change_in_work_of_separation_eV_per_guest": {"r²SCAN": 2.06, "PBEsol": 2.49, "RPBE": 2.32}, "at_this_coverage": {"r²SCAN": {"J_m2": 0.5, "percent_of_the_clean_work": 24.0}}, "agreement": "The methods agree on the sign. In r²SCAN, PBEsol and RPBE it raises the work of this parting, which isn't the easiest. They span 0.43 eV, or 17% of the largest."}, "with_the_guest_on_the_face_of_the_other_material": {"form": "added, 1.0 Å beyond the outermost plane of the face of TiN", "r²SCAN": {"guest_to_neighbours_A": {"N": [1.79, 1.79, 1.8]}, "largest_move_of_the_host_A": 0.26, "guest_Bader_charge_e": 1.66, "guest_Hirshfeld_moment_muB": 0.94, "change_in_work_function_eV": -2.37, "segregation_energy_eV": -3.5}, "PBEsol": {"guest_Hirshfeld_moment_muB": 0.62}, "RPBE": {"guest_Hirshfeld_moment_muB": 0.84}, "change_in_work_of_separation_eV_per_guest": {"RPBE": -0.69}, "at_this_coverage": {"r²SCAN": {"J_m2": -0.35, "percent_of_the_clean_work": -16.8}}}}, "structure": {"about": "The lowest form at the interface, relaxed in r²SCAN, in Å, from the guest outwards. The interface is normal to z.", "cell": [[7.585, 4.379, 0.0], [-7.585, 4.379, 0.0], [0.0, 0.0, 22.909]], "atoms": "V 0.00 0.00 0.00; N 0.73 -1.42 0.99; N 0.73 1.44 0.98; N -1.71 0.01 0.98; Cu -2.39 -0.01 -0.84; Cu -1.16 2.26 -0.75; Cu 1.39 2.15 -0.76; Cu 1.40 -2.16 -0.73; Cu -1.18 -2.28 -0.77; Ti 1.61 0.02 2.21; Ti -0.98 -1.49 2.15; Ti -0.98 1.51 2.14; Cu 2.76 -0.02 -0.76; Cu -0.97 0.74 -2.68; Cu 0.22 -1.44 -2.69; Cu 1.52 0.71 -2.72; N 3.23 0.02 1.10; N -0.14 0.02 3.41; N -1.81 -2.90 1.03; N -1.81 2.92 1.02; Ti 1.55 -2.88 2.09; Cu -2.29 -1.46 -2.79; Ti 1.55 2.91 2.08; Ti -3.44 0.01 2.03; Cu 0.24 2.92 -2.77; Cu 2.76 -1.45 -2.77; Cu -3.68 2.15 -0.74; Cu -3.67 -2.19 -0.71; N 2.40 -1.46 3.41; N 2.40 1.49 3.41; N -0.14 -2.92 3.40; N -0.14 2.94 3.40; N -2.67 -1.44 3.39; N -2.67 1.47 3.39; Cu -3.55 0.74 -2.78; Cu -2.31 2.94 -2.74; N -4.34 -1.45 1.02; N -4.34 1.48 1.02; Cu -1.00 -3.67 -2.76; Ti 4.09 -1.45 2.04; Ti 4.09 1.48 2.05; Cu -4.87 -0.02 -0.52; Ti 0.69 -1.44 4.65; Ti 0.69 1.47 4.64; Cu -0.93 -0.71 -4.79; Cu 4.08 0.74 -2.72; Ti -1.82 0.02 4.63; Cu 0.34 1.46 -4.79; Cu 1.59 -0.72 -4.80; Cu 5.25 -0.02 -0.55; Cu -2.18 1.47 -4.79; Cu 0.34 -2.91 -4.79; Ti 3.22 0.02 4.62; Cu -4.82 -1.44 -2.72; Ti -1.82 -2.90 4.61; Ti -1.83 2.93 4.61; Cu 2.87 1.47 -4.78; Cu -3.46 -0.72 -4.82; N 4.92 0.01 3.39; Cu -2.19 -2.92 -4.81; N 1.53 0.02 5.86; N -1.00 -1.45 5.86; Cu -0.93 3.65 -4.81; N -1.00 1.48 5.85; N -5.18 0.01 3.38; Cu 4.12 -0.72 -4.81; Ti -4.35 -1.45 4.60; Ti -4.35 1.48 4.60; Cu -6.04 0.74 -2.72; N 1.53 -2.91 5.84; N 1.53 2.94 5.84; N -3.53 0.02 5.84; Cu 0.42 0.01 -6.86; Cu -4.73 1.47 -4.82; Ti 6.62 0.02 2.03; N -6.87 0.01 1.09; Ti -0.17 0.02 7.17; Cu -2.11 0.01 -6.86; Cu -0.85 -2.18 -6.85; Cu -0.84 2.20 -6.85; N 4.06 -1.45 5.85; N 4.06 1.48 5.85; Cu 1.68 2.20 -6.85; Cu -7.35 0.00 -0.77; Cu 1.68 -2.18 -6.85; Cu 2.94 0.01 -6.86; Ti 2.35 -1.45 7.17; Ti 2.35 1.48 7.17; Cu -5.98 -0.72 -4.80; Ti -0.18 -2.90 7.17; Ti -0.18 2.93 7.17; Ti -2.71 -1.45 7.17; Ti -2.71 1.48 7.17; Cu -3.38 -2.18 -6.86; Cu -3.38 2.20 -6.86; Cu -4.64 0.01 -6.86; Ti -6.90 0.02 4.61; N -1.86 0.02 8.11; N 0.67 1.48 8.25; N 0.67 -1.44 8.26; Ti 4.89 0.02 7.17; N 3.20 0.02 8.11; Cu 5.47 0.01 -6.86; N 6.58 0.02 5.85; Ti -5.23 0.02 7.17; N -1.86 -2.90 8.25; N -1.86 2.94 8.26; Cu -0.76 0.74 -8.91; Cu 0.50 -1.45 -8.90; Cu 1.76 0.75 -8.92; Cu -2.03 -1.45 -8.91; Cu 0.50 2.93 -8.91; N -4.39 1.48 8.25; N -4.39 -1.44 8.26; Cu 3.02 -1.45 -8.92; Cu -3.30 0.74 -8.92; Cu -2.03 2.93 -8.90; Cu -0.77 -3.63 -8.92; Cu 0.64 0.02 9.86; Cu -7.17 0.01 -6.86; Cu 4.29 0.74 -8.91; Cu -4.56 -1.45 -8.90; Cu -0.59 -2.19 9.86; Cu -0.58 2.23 9.86; Cu -1.86 0.02 10.01; Cu 1.94 -2.15 9.86; Cu 1.94 2.19 9.86; Cu 3.20 0.02 10.01; Cu -3.11 -2.15 9.86; Cu -3.12 2.19 9.86; N -6.92 0.02 8.11; Cu -5.82 0.74 -8.91; Cu -4.41 0.02 9.86; Cu -0.68 -0.73 -10.95; Cu 0.58 1.47 -11.00; Cu 1.83 -0.71 -10.97; Cu -1.94 1.49 -10.96; Cu 0.59 -2.89 -10.96; Cu 5.70 0.02 9.86; Cu -3.22 -0.72 -10.97; Cu 3.11 1.49 -10.96; Cu -1.95 -2.90 -11.01; Cu -0.69 3.67 -10.97; Cu 4.38 -0.73 -10.95; Cu -4.47 1.47 -11.00; Cu -6.92 0.02 10.01; Cu -5.73 -0.73 -10.95"}, "notes_on_the_results": {"doubts": ["In its lowest form at the interface the two sides have sheared by 0.5 Å, which one atom couldn't do to a wide interface, so its energy depends on the cell's coverage."]}, "run_times": ["relaxations with the learned potential PET-MAD, which propose the guest's sites, 3 runs (108 to 147 atoms): 121 to 370 s each on 16 vCPUs (AMD EPYC, Intel Xeon).", "r²SCAN relaxation, 6 runs (108 to 147 atoms): 95 to 2,283 s each on 8 vCPUs (AMD EPYC, Intel Xeon).", "r²SCAN single point, with a search for lower electronic states, in the DFT code (108 atoms): 36 s on one H200.", "r²SCAN single point, with a search for lower electronic states, in the DFT code (108 atoms): 606 s on 16 vCPUs (AMD EPYC).", "PBEsol stresses of the perfect crystal, for its lattice, in the DFT code (1 atoms): 4 s on 16 vCPUs (AMD EPYC).", "PBEsol single point, with a search for lower electronic states, in the DFT code, 6 runs (108 to 148 atoms): 29 to 42 s each on one H100.", "PBEsol single point, with a search for lower electronic states, in the DFT code, 2 runs (108 to 147 atoms): 22 to 31 s each on one H200.", "RPBE stresses of the perfect crystal, for its lattice, in the DFT code (1 atoms): 5 s on 16 vCPUs (AMD EPYC).", "RPBE single point, with a search for lower electronic states, in the DFT code, 6 runs (108 to 148 atoms): 27 to 51 s each on one H100.", "r²SCAN relaxation, 3 runs (147 atoms): 594 to 990 s each on 16 vCPUs (AMD EPYC, Intel Xeon).", "r²SCAN single point, with a search for lower electronic states, in the DFT code, 8 runs (147 to 148 atoms): 37 to 72 s each on one H100.", "RPBE single point, with a search for lower electronic states, in the DFT code, 2 runs (147 atoms): 29 to 37 s each on one H200.", "r²SCAN relaxation, 7 runs (147 to 148 atoms): 20 to 38 s each on one H100."]}